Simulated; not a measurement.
{"material": "amorphous Hf₆₀Ba₂₁La₁₉ oxide", "family": "optical oxide films and glasses", "design": {"base": "Hf", "second": "Ba", "second_percent": 21, "third": "La", "third_percent": 19, "fourth": null, "fourth_percent": 0}, "nominal_atomic_percent": {"Ba": 7.79, "Hf": 22.26, "La": 7.05, "O": 62.89}, "method": "One cell of this glass, which learned potentials quenched from the melt and DFT then relaxed. One cell's values scatter about the glass's. Springs kept the hot anions from pairing. So fast a quench leaves more disorder than a real glass has, and the composition may really crystallise or unmix. VASP then calculated the cells in r²SCAN+rVV10 at one k-point, without spin. A cell counts as relaxed if no force is over 0.15 eV/Å. A learned potential proposes how the ions follow a strain or a field, and directions in which it slides are pinned. That can leave one cell's modulus a fifth too high. The moduli are Voigt's averages, an upper bound. Neighbours are counted within 1.32 times the cation's usual distance to its three nearest anions, and their means are over the cations. The mean bond length averages each kind of bond's median. The formation energy is from the elements' crystals and molecules, whose runs had their own cutoff and k-meshes, with no correction. The electrons' responses are plain r²SCAN's. The spectrum is of independent electrons on a finer mesh, with the empty bands raised by HSE06's shift. Tauc's line is fitted where α is 30,000 to 200,000 per cm, and no gap is given where it ends well below the cells' lowest transitions. The index is at 633 nm, from ε∞ in a finite field, with that spectrum's dispersion.", "check_against_measurements": {"summary": "Against measurements on dense films and bulk glasses of oxides and oxynitrides, this method's mean error, and its root-mean-square error in a change, were: density 1% low and 5% (45 cases); Young's modulus 18% low and 21% (29 cases); index 1% high and 3% (34 cases); dielectric constant κ 3% low and 37% (76 cases); Tauc gap 13% low and 23% (31 cases, and 1 with no value). Over amorphous materials of all sorts, they were 1% high and 2% for 50 bond lengths, and 1% high and 13% for 53 coordination numbers. No formation energy or thermal conductivity was compared.", "properties": {"density": {"bar": "met", "least_change_taken_as_resolved": "12%"}, "Young's modulus": {"bar": "missed, with an error in a change of 21% (23% among films), against a bar of 11% and 64% for predicting no change", "least_change_taken_as_resolved": "26%"}, "refractive index": {"bar": "missed, with an error in a change of 4.1% among films, against a bar of 3.5% and 19% for predicting no change", "least_change_taken_as_resolved": "7%"}, "dielectric constant κ": {"bar": "missed, with an error in a change of 37% (45% among films), against a bar of 15% and 90% for predicting no change", "least_change_taken_as_resolved": "57%"}, "Tauc gap": {"bar": "missed, with an error in a change of 23%, against a bar of 9% and 39% for predicting no change", "least_change_taken_as_resolved": "26%"}, "mean bond length": {"bar": "missed, with an error in a change of 2.7% among films, against a bar of 2% and 22% for predicting no change", "least_change_taken_as_resolved": "4%"}, "mean coordination number": {"bar": "missed, with an error in a change of 13% (15% among films), against a bar of 10% and 69% for predicting no change", "least_change_taken_as_resolved": "17%"}}}, "atoms_in_the_cell": {"Ba": 8, "Hf": 23, "La": 6, "O": 63}, "density_g_per_cm3": 7.746, "youngs_modulus_gpa": 114.168, "mean_coordination": 6.459, "mean_bond_length_angstrom": 2.336, "formation_energy_ev_per_atom": -3.675, "static_dielectric_constant": 16.928, "refractive_index": 1.996, "tauc_gap_ev": 5.345, "bulk_modulus_gpa": 100.905, "shear_modulus_gpa": 43.528, "electronic_dielectric_constant": 3.877, "hse06_gap_between_levels_at_gamma_ev": 5.158, "failures": [], "structure_from_the_learned_potential": {"cubic_cell_side_angstrom": 11.499, "positions_angstrom": {"Ba": [[6.682, 11.225, 4.747], [9.482, 9.919, 10.044], [5.255, 3.193, 6.573], [1.026, 8.726, 2.92], [2.808, 3.586, 10.809], [8.241, 5.244, 0.144], [4.327, 11.144, 1.198], [0.002, 3.782, 1.95]], "Hf": [[6.015, 8.17, 11.139], [8.724, 2.843, 4.654], [9.244, 0.598, 7.265], [9.039, 9.001, 1.836], [10.156, 2.124, 10.236], [9.905, 5.848, 4.223], [3.124, 11.25, 5.675], [10.128, 7.019, 7.67], [11.458, 7.07, 11.16], [2.789, 7.9, 10.043], [10.825, 0.191, 4.257], [1.575, 5.694, 7.876], [6.093, 10.151, 8.38], [0.737, 9.666, 7.103], [3.667, 6.595, 1.433], [1.094, 0.765, 0.768], [7.09, 7.066, 6.555], [9.392, 0.692, 1.53], [2.288, 5.199, 4.003], [5.287, 5.905, 9.004], [2.718, 2.005, 3.789], [9.355, 3.944, 7.68], [9.42, 8.919, 4.986]], "La": [[5.759, 3.443, 2.505], [1.018, 2.388, 6.661], [3.857, 7.746, 6.207], [6.74, 2.002, 10.223], [6.36, 7.402, 3.168], [3.12, 11.27, 9.156]], "O": [[8.858, 1.229, 3.416], [2.316, 9.38, 5.673], [3.41, 6.758, 8.388], [1.351, 0.537, 4.581], [7.842, 9.232, 3.614], [8.832, 3.651, 9.628], [3.243, 1.784, 5.983], [4.296, 6.609, 10.856], [10.392, 7.168, 5.646], [2.368, 2.012, 1.862], [8.771, 0.838, 9.312], [1.861, 10.626, 1.417], [2.157, 3.844, 8.177], [5.369, 3.979, 9.373], [11.296, 9.758, 5.186], [9.836, 7.676, 3.222], [10.356, 1.64, 5.612], [4.309, 9.272, 10.182], [11.075, 5.168, 7.821], [0.607, 7.661, 7.469], [8.239, 10.691, 0.996], [5.48, 5.608, 1.765], [5.391, 0.378, 9.294], [1.356, 3.357, 4.433], [2.413, 5.766, 5.956], [1.745, 11.492, 7.256], [1.757, 9.347, 9.054], [5.85, 8.137, 5.26], [8.637, 8.41, 6.892], [2.586, 0.971, 10.888], [3.429, 6.936, 3.48], [4.908, 8.398, 1.392], [6.94, 9.598, 10.13], [8.167, 2.503, 6.809], [9.128, 10.937, 5.438], [9.807, 4.316, 5.637], [7.571, 7.82, 0.996], [10.629, 10.673, 7.782], [1.38, 6.275, 9.856], [11.252, 1.2, 2.386], [10.209, 7.431, 9.634], [4.556, 10.544, 6.917], [0.398, 5.796, 3.651], [10.636, 8.619, 0.644], [8.994, 4.252, 3.163], [2.513, 5.032, 1.816], [4.046, 0.296, 3.895], [6.751, 2.712, 4.462], [2.009, 7.647, 0.454], [10.221, 10.376, 2.822], [8.44, 5.795, 7.626], [10.622, 2.295, 8.187], [5.845, 8.128, 7.928], [6.763, 6.619, 10.09], [7.876, 6.436, 4.774], [5.636, 2.087, 0.722], [10.625, 5.631, 0.519], [10.707, 0.353, 11.385], [8.831, 2.263, 0.397], [3.913, 3.687, 3.911], [5.634, 5.685, 6.997], [7.433, 11.102, 7.346], [0.369, 2.674, 11.103]]}}, "structure_relaxed_by_dft": {"cubic_cell_side_angstrom": 11.473, "positions_angstrom": {"Ba": [[6.646, 11.214, 4.749], [9.462, 9.891, 10.016], [5.24, 3.19, 6.556], [1.018, 8.698, 2.929], [2.838, 3.563, 10.814], [8.191, 5.175, 0.194], [4.335, 11.135, 1.16], [0.011, 3.779, 1.943]], "Hf": [[6.019, 8.136, 11.12], [8.713, 2.845, 4.641], [9.211, 0.591, 7.247], [9.009, 8.988, 1.83], [10.142, 2.114, 10.214], [9.897, 5.846, 4.209], [3.102, 11.21, 5.637], [10.092, 6.99, 7.659], [11.428, 7.059, 11.147], [2.78, 7.886, 10.026], [10.804, 0.196, 4.242], [1.565, 5.675, 7.872], [6.056, 10.109, 8.377], [0.729, 9.631, 7.08], [3.658, 6.601, 1.432], [1.099, 0.764, 0.77], [7.072, 7.058, 6.544], [9.387, 0.677, 1.523], [2.301, 5.189, 4.002], [5.275, 5.904, 8.974], [2.729, 1.999, 3.781], [9.334, 3.934, 7.663], [9.386, 8.901, 4.978]], "La": [[5.752, 3.447, 2.497], [1.017, 2.386, 6.635], [3.836, 7.72, 6.201], [6.733, 2.008, 10.168], [6.322, 7.407, 3.173], [3.105, 11.25, 9.115]], "O": [[8.861, 1.238, 3.405], [2.288, 9.345, 5.634], [3.392, 6.732, 8.377], [1.361, 0.532, 4.553], [7.815, 9.232, 3.594], [8.819, 3.644, 9.612], [3.245, 1.768, 5.96], [4.292, 6.606, 10.833], [10.364, 7.161, 5.638], [2.388, 2.018, 1.846], [8.743, 0.83, 9.298], [1.872, 10.599, 1.422], [2.141, 3.818, 8.168], [5.363, 3.968, 9.326], [11.253, 9.748, 5.17], [9.817, 7.677, 3.223], [10.35, 1.65, 5.593], [4.306, 9.257, 10.133], [11.042, 5.139, 7.81], [0.597, 7.622, 7.446], [8.206, 10.668, 0.98], [5.475, 5.609, 1.743], [5.372, 0.376, 9.274], [1.351, 3.349, 4.4], [2.405, 5.744, 5.952], [1.724, 11.464, 7.213], [1.757, 9.312, 9.0], [5.843, 8.161, 5.278], [8.619, 8.394, 6.898], [2.581, 0.967, 10.855], [3.452, 6.927, 3.492], [4.888, 8.393, 1.393], [6.94, 9.56, 10.107], [8.149, 2.481, 6.786], [9.095, 10.931, 5.426], [9.784, 4.319, 5.627], [7.552, 7.789, 1.008], [10.599, 10.638, 7.756], [1.377, 6.26, 9.846], [11.246, 1.199, 2.382], [10.195, 7.424, 9.614], [4.511, 10.492, 6.92], [0.409, 5.795, 3.644], [10.617, 8.614, 0.649], [8.975, 4.257, 3.145], [2.51, 5.029, 1.819], [4.052, 0.291, 3.874], [6.738, 2.699, 4.45], [1.999, 7.635, 0.461], [10.186, 10.37, 2.8], [8.403, 5.77, 7.609], [10.595, 2.268, 8.166], [5.83, 8.068, 7.952], [6.76, 6.573, 10.089], [7.862, 6.449, 4.76], [5.633, 2.11, 0.702], [10.574, 5.63, 0.54], [10.695, 0.345, 11.354], [8.831, 2.267, 0.405], [3.911, 3.69, 3.922], [5.6, 5.684, 6.954], [7.4, 11.06, 7.339], [0.377, 2.668, 11.091]]}}, "run_times": ["melt and quench on the learned potential PET-MAD-S 1.6 (with VASP's single points, to correct its pressure), 6 runs (97 to 102 atoms): 7,905 to 15,124 s each on 4 vCPUs (AMD EPYC).", "r²SCAN+rVV10 relaxation in VASP, 6 runs (97 to 102 atoms): 561 to 1,991 s each on 16 vCPUs (AMD EPYC, Intel Xeon).", "r²SCAN response to a field in VASP, 4 runs (97 to 102 atoms): 2,938 to 3,536 s each on 16 vCPUs (AMD EPYC, Intel Xeon).", "r²SCAN+rVV10 force constants in VASP, 4 runs (97 to 102 atoms): 623 to 1,901 s each on 16 vCPUs (AMD EPYC, Intel Xeon).", "r²SCAN+rVV10 elastic constants in VASP, 6 runs (97 to 102 atoms): 1,389 to 4,612 s each on 16 vCPUs (AMD EPYC, Intel Xeon).", "HSE06 levels in VASP, 4 runs (97 to 102 atoms): 349 to 463 s each on 16 vCPUs (AMD EPYC, Intel Xeon).", "r²SCAN optical spectrum in VASP, 4 runs (97 to 102 atoms): 898 to 2,096 s each on 16 vCPUs (AMD EPYC, Intel Xeon)."]}